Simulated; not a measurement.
{"guest": "Sb", "face": "NiAl(100)", "about": "Sb in place of Ni, from the face inwards. That bears on whether it gathers at the face of a growing film of NiAl, or is buried in it. The face was cut from the crystal with a = 2.88 Å, with Al outermost.", "method": "Plane-wave PAW DFT in VASP 6.6.1, with its usual datasets at 450 eV. rev-vdW-DF2 made the structures, from the proposals of the learned potential PET-MAD. RPBE, BEEF-vdW and r²SCAN+rVV10 are single points on those, with all lengths scaled to each one's own lattice. The face is an ideal one, in a small cell with no other defect, and energies are electronic unless they say otherwise. The slab is Al40Ni32, 11.5 Å thick with its lowest 24 atoms held, in a cell of 0.66 nm² by 25 Å. Its k-mesh is 3×3 for structures and 4×4 shifted for energies, which are extrapolated from a Gaussian smearing of 0.2 eV, and have a dipole correction. The slab's runs have no spin, and each state was tested for a magnet from one start in rev-vdW-DF2. Against rev-vdW-DF2's, lengths are +1.3% in RPBE, +0.7% in BEEF-vdW, -0.7% in r²SCAN+rVV10. The guest is counted from SbH3 less 3/2 H2, in the gas, and the atom that it replaces from ferromagnetic solid Ni, which needn't be in equilibrium with this compound.", "search": "One Ni atom was replaced in each of 2 of its planes. At each site, PET-MAD relaxed 32 starts up to 1.5 Å off the site, and DFT the lowest one or two that stayed within 2.4 Å of it and left the other atoms on theirs. Any structure in which whole planes of the film had slid was set aside, even if lower, since these values are for the unfaulted film. The guest may be lower between the atoms, on top of the face, or where a neighbour has filled the site, none of which is sought here, and nor is any barrier.", "known_errors": ["Our check against measurements, mostly quoted ones, had only lone atoms in pure metals, with no halogen and only two on a lattice site. It added the interstitials' zero-point energies. For the deepest H's energy against the enthalpy of solution in the bulk, in 14 cases (H), rev-vdW-DF2 was off by a mean 0.11 eV (24% of their mean size), and by 21% in the changes between them, which met our mark. The first figure is 42% in RPBE, 52% in BEEF-vdW and 23% in r²SCAN+rVV10. For the face's state against the deepest, beside the enthalpy of segregation, in 15 cases (C, S, Si and H), rev-vdW-DF2 was off by a mean 0.29 eV (23% of their mean size), and by 56% in the changes between them, which missed our mark. The first figure is 25% in RPBE, 25% in BEEF-vdW and 30% in r²SCAN+rVV10. Those on a lattice site were off by 0.70 eV (50%) and 0.75 eV (79%), against measurements that we had marked beforehand as weak.", "In random samples, the differences between a case's states and tops moved by a mean 0.01 eV (1% of their mean size) and at most 0.10 eV, in 174 cases, with two more k-points each way in rev-vdW-DF2. Lone atoms' formation energies then moved by a mean 0.01 eV (1% of their mean size) and at most 0.14 eV, in 171 cases. The Bader charges' grid wasn't tested.", "Our DFT code, a second code with its own datasets, differed on the energies between states and tops by a mean 0.02 eV (1% of their mean size) and at most 0.14 eV, in 122 cases, and in r²SCAN+rVV10 by a mean 0.02 eV (1% of their mean size) and at most 0.15 eV, in 122 cases. It didn't repeat the formation energies.", "On lattice sites, a larger slab moved those differences in rev-vdW-DF2 by a mean 0.11 eV (13% of their mean size) and at most 0.53 eV, in 18 cases, and the formation energies by a mean 0.09 eV (5% of their mean size) and at most 0.59 eV, in 20 cases.", "Between the atoms, a larger slab moved those differences in rev-vdW-DF2 by a mean 0.08 eV (4% of their mean size) and at most 0.37 eV, in 9 cases, and the formation energies by a mean 0.05 eV (4% of their mean size) and at most 0.20 eV, in 9 cases.", "With three times the starts, on the same potential, 1 of 119 states and 1 of 15 tops were new or over 0.05 eV lower."], "sites": [{"site_under_the_outermost_atoms_Å": 1.4, "outcome": "No minimum was found with the guest on that site. DFT's starts ended 2 with the guest over 2.4 Å from the site."}, {"site_under_the_outermost_atoms_Å": 4.3, "the_guest_lies": "in the site", "formation_energy_eV": {"rev-vdW-DF2": 2.54, "RPBE": 2.85, "BEEF-vdW": 2.64, "r²SCAN+rVV10": 2.96, "range": "0.42 eV, 15% of their mean size", "signs": "agree"}, "in_rev-vdW-DF2": {"move_off_the_site_Å": 0.27, "height_over_the_clean_face's_outermost_atoms_Å": -4.04, "nearest_neighbours_Å": {"Ni": [2.57, 2.86, 2.86, 2.86, 2.86], "Al": [2.75, 2.75, 2.75, 2.75, 2.76, 2.76, 2.76, 2.76]}, "bader_charge_e": -1.11, "largest_move_of_a_film_atom_Å": 0.54, "it_and_its_neighbours_Å": "Sb 0.00 0.00 -4.04; Ni 0.00 0.00 -1.46; Al 2.13 0.00 -5.77; Al 0.00 -2.13 -5.77; Al 0.00 2.13 -5.77; Al -2.13 0.00 -5.77; Al 0.00 2.31 -2.54; Al 2.31 0.00 -2.54; Al -2.31 0.00 -2.54; Al 0.00 -2.31 -2.54; Ni 2.02 -2.02 -4.17; Ni 2.02 2.02 -4.17; Ni -2.02 2.02 -4.17; Ni -2.02 -2.02 -4.17"}}], "doubts": ["Some of these results are doubtful; see the notes after them."], "notes_on_the_results": {"doubts": ["The clean slab may be a magnet, as its test with spin gave no usable energy."]}, "run_times": ["rev-vdW-DF2 single points on a crystal at several volumes in VASP, 2 runs (1 to 2 atoms): 356 to 381 s each on 16 vCPUs (AMD EPYC).", "RPBE single points on a crystal at several volumes in VASP, 2 runs (1 to 2 atoms): 28 to 41 s each on 16 vCPUs (AMD EPYC).", "BEEF-vdW single points on a crystal at several volumes in VASP, 2 runs (1 to 2 atoms): 380 to 385 s each on 16 vCPUs (AMD EPYC).", "r²SCAN+rVV10 single points on a crystal at several volumes in VASP, 2 runs (1 to 2 atoms): 86 to 106 s each on 16 vCPUs (AMD EPYC).", "a search with the learned potential PET-MAD, 3 runs (72 atoms): 48 to 102 s each on 16 vCPUs (AMD EPYC, Intel Xeon).", "rev-vdW-DF2 relaxation of a slab in VASP, with the learned potential PET-MAD choosing the steps, 5 runs (72 atoms): 341 to 2,586 s each on 16 vCPUs (AMD EPYC, Intel Xeon).", "rev-vdW-DF2 single point on a slab in VASP, with Bader's charges by critic2, 2 runs (72 atoms): 515 to 606 s each on 16 vCPUs (AMD EPYC, Intel Xeon).", "RPBE, BEEF-vdW and r²SCAN+rVV10 single points on a slab in VASP, 2 runs (72 atoms): 2,121 to 2,786 s each on 16 vCPUs (AMD EPYC, Intel Xeon).", "rev-vdW-DF2 test for spin in VASP, 2 runs (72 atoms): 5,121 to 9,731 s each on 16 vCPUs (AMD EPYC).", "rev-vdW-DF2 relaxation of a molecule, and its single points in four functionals, in VASP, 2 runs (2 to 4 atoms): 132 to 213 s each on 16 vCPUs (AMD EPYC)."]}